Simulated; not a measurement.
{"formula": "La4CuN", "space_group": "Pmmn", "property": "Bader charges", "method": {"name": "r²SCAN, with Bader's analysis of the density", "program": "our DFT code", "known_error": "In our tests on over 100 crystals, our DFT code's and VASP's mean charges of an element differed by 0.01 e in the median, and by about 0.3 e at most, in perchlorates, where our DFT code's match a calculation with all the electrons."}, "notes": ["Sites are numbered by element in the order of the structure's list, and are given only where an element's atoms differ by 0.05 e or more.", "A Bader charge is not an oxidation state: in a salt it's usually smaller, and in an alloy it also counts how the atoms share the space.", "Our own script averages the atoms' charges, and gives any maximum of the density on a bond between two like atoms of a non-metal or metalloid to those atoms.", "Electrons between the atoms, as in an electride, count as an atom's unless the density has a maximum there."], "values": {"mean_charges_e": {"La": 0.87, "Cu": -1.7, "N": -1.79}, "charges_of_unlike_sites_e": {"La1": 0.73, "La2": 1.03, "La3": 0.86}, "mean_basin_volumes_Å3": {"La": 32.5, "Cu": 32.2, "N": 15.9}}, "structure": {"origin_choice": 2, "cell": {"a": 5.395, "b": 9.527, "c": 6.938}, "sites": [["La", "2a", 0.25, 0.25, 0.144], ["La", "2b", 0.25, 0.75, 0.2035], ["La", "4e", 0.25, 0.5399, 0.6993], ["Cu", "2a", 0.25, 0.25, 0.5562], ["N", "2b", 0.25, 0.75, 0.8698]], "relaxed_in": "r²SCAN", "starting_structure": "a calculated one from the Alexandria database"}, "ground_state": {"method": "r²SCAN", "program": "our DFT code", "energy_above_hull_meV_per_atom": 83, "magnetic_order": "none"}, "run_times": {"this_property": ["Our DFT code, r²SCAN single point with Bader charges (12 atoms, 240 k-points): 19 s on 16 vCPUs (AMD EPYC)."]}}